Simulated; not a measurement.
{"formula": "In3AlN4", "space_group": "Cm", "property": "core-level shift in X-ray photoemission", "of": {"line": "N 1s", "reference": "TiN, in space group 225"}, "method": {"name": "r²SCAN without spin–orbit coupling, with a core electron taken out of one atom in a supercell of 64 atoms, and the valence electrons relaxed (ΔSCF). Our own script subtracts the reference crystal's result", "program": "VASP 6.6.1, with our DFT code and pydefect 0.10.1 for a charged supercell's images", "known_error": "In our tests on 31 lines of mostly covalent crystals with a gap and no oxygen or halogen, it missed the measured shifts by 0.3 eV on average, usually too high, and by about 0.9 in diamond, AlN and ZnS, while in ionic oxides most shifts were about 1 eV too high."}, "notes": ["The hole leaves the supercell charged. The screening part includes a correction of +0.31 eV for its periodic images, with the electrons' permittivity of 6.6 to 6.9 that our DFT code gives in r²SCAN.", "Counted from the valence band's top, as the known error's measurements of such crystals are too, a shift tells as much of that top as of the atom's charge. Counted from the Fermi level, as most spectra are, the line would lie higher by up to that top's real distance from the conduction band. The top is r²SCAN's, whose error differs between kinds of state, so a small shift between two crystals with unlike tops may be the functional's.", "The sites of N are numbered as the structure lists them, and a value without a site is the mean over its atoms.", "A positive shift is a higher binding energy than the reference's. The initial-state part is from the level's depth in the ground state, and the screening part is positive where the hole is screened less well than in the reference. Satellites, vibrations and surfaces are left out.", "The level's depth is from the crystal's own cell, and the screening part from two runs of the supercell with the same settings, with the hole and without. There the hole's atom is a species of its own, and the others may have softer PAW files.", "The reference was calculated at its measured structure."], "values": {"binding_energy_from_the_valence_band_top_eV": 395.24, "binding_energy_shift_eV": -1.93, "initial_state_part_eV": -2.4, "screening_part_eV": 0.47, "binding_energy_from_the_valence_band_top_by_site_eV": {"N1": 395.46, "N2": 395.05, "N3": 395.27, "N4": 395.18}, "binding_energy_shift_by_site_eV": {"N1": -1.71, "N2": -2.12, "N3": -1.9, "N4": -2.0}, "initial_state_part_by_site_eV": {"N1": -2.23, "N2": -2.51, "N3": -2.37, "N4": -2.49}, "screening_part_by_site_eV": {"N1": 0.52, "N2": 0.39, "N3": 0.46, "N4": 0.49}, "counted_from": "the valence band's top", "reference_counted_from": "the Fermi level"}, "structure": {"cell": {"a": 12.596, "b": 3.421, "c": 5.952, "beta": 117.86}, "sites": [["In", "2a", 0, 0, 0], ["In", "2a", 0.2424, 0, 0.9055], ["In", "2a", 0.4867, 0, 0.4897], ["Al", "2a", 0.7442, 0, 0.4169], ["N", "2a", 0.1964, 0, 0.2227], ["N", "2a", 0.4326, 0, 0.0973], ["N", "2a", 0.6818, 0, 0.6555], ["N", "2a", 0.9157, 0, 0.5901]], "relaxed_in": "r²SCAN", "starting_structure": "an ordered model of a disordered alloy, made by putting other elements into a structure from the Materials Project or the Crystallography Open Database and relaxing it with the learned potential PET-OMat"}, "ground_state": {"method": "r²SCAN", "program": "our DFT code", "energy_above_hull_meV_per_atom": 69, "magnetic_order": "none"}, "notes_on_the_results": {"notes": ["The remaining notes are on the crystal's structure and ground state.", "At its size, the gap in r²SCAN is typically 20 to 40% too narrow, by our tests, and can be under half the real one."]}, "run_times": {"this_property": ["Our DFT code, r²SCAN DFPT permittivity and Born charges with their ground state (8 atoms, 288 k-points, further k-points of its own for the field's response): 25 s on 16 vCPUs (AMD EPYC).", "pydefect, image-charge correction: 2 s on 4 vCPUs (AMD EPYC).", "Its runs, timed or not, include those on its reference."]}}